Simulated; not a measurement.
{"series": "Capture at the levels of N_O–Zn_Ga in crystalline InGaZnO₄, with Ga and Zn ordered in rows", "what_changes": "the charge", "about": "These values are gathered from the members' own records, and the series may have further members that aren't given here. A pair of members is compared in the methods that have both. The methods disagree on it if two put it in opposite orders, each by more than any stated margin, and it's otherwise too close to tell if one is within that margin. Signs are counted likewise. A percentage is null where the mean size is within the margin. Agreement between methods doesn't show that they're right.", "quantities": [{"quantity": "the level above the valence band, in eV", "methods_and_checks": ["DFT, in supercells of 120 to 224 sites, with the screened hybrid HSE06, r²SCAN with 1/ε∞ of exact exchange (DD-r²SCAN), the middle-range hybrid HISS and plain r²SCAN. Each has its own band edges and its own curves, along the line between the two charges' minima. A small v is a vacancy. HSE06's levels passed their lab check, missing 55 measured ones, mostly in Si, Ge and GaN, by 0.13 eV on average (10% of the gap), while HISS's and r²SCAN's failed it. HSE06's differences within a host missed by 0.14 eV, nearly their own mean size, its only three in oxides were about 0.4 eV too shallow, and no gate oxide or silicon nitride was checked."], "members": [{"member": "(0/-1)", "note": "It lies on site 1 of O's 4 kinds (2 Ga and 2 Zn at a mean 1.99 Å in the crystal). 0 is never the stable charge. Its own record has further notes.", "HSE06": 1.27, "DD-r²SCAN": 1.85, "HISS": 1.76, "r²SCAN": 0.63}, {"member": "(-1/-2)", "note": "It lies on site 3 of O's 4 kinds (2 Ga and 2 Zn at a mean 2.03 Å in the crystal). Its own record has further notes.", "HSE06": 2.64, "DD-r²SCAN": 3.38, "HISS": 3.33, "r²SCAN": 1.78}], "agreement": {"margin": 0.03, "all methods": {"on_each_member's_sign": {"disagree": 0}, "on_each_pair's_order": {"disagree": 0}}, "DD-r²SCAN against HSE06": {"on_each_member's_sign": {"disagree": 0}, "on_each_pair's_order": {"disagree": 0}, "mean_difference": 0.66, "mean_absolute_difference_as_percent_of_the_mean_size": 33.8, "mean_absolute_difference_in_changes_between_members_as_percent_of_their_mean_size": 11.7}, "HISS against HSE06": {"on_each_member's_sign": {"disagree": 0}, "on_each_pair's_order": {"disagree": 0}, "mean_difference": 0.59, "mean_absolute_difference_as_percent_of_the_mean_size": 30.2, "mean_absolute_difference_in_changes_between_members_as_percent_of_their_mean_size": 14.6}, "r²SCAN against HSE06": {"on_each_member's_sign": {"disagree": 0}, "on_each_pair's_order": {"disagree": 0}, "mean_difference": -0.75, "mean_absolute_difference_as_percent_of_the_mean_size": 38.4, "mean_absolute_difference_in_changes_between_members_as_percent_of_their_mean_size": 16.1}}}, {"quantity": "the mean of the two charges' relaxation energies, in eV", "methods_and_checks": ["DFT, in supercells of 120 to 224 sites, with the screened hybrid HSE06, r²SCAN with 1/ε∞ of exact exchange (DD-r²SCAN), the middle-range hybrid HISS and plain r²SCAN. Each has its own band edges and its own curves, along the line between the two charges' minima. A small v is a vacancy. These missed their lab check: 20 in HSE06, mostly in GaN, were too large by 0.17 eV on average (53% of their mean), as an offset and not a factor, though changes within a host were good to 28%."], "members": [{"member": "(0/-1)", "note": "It lies on site 1 of O's 4 kinds (2 Ga and 2 Zn at a mean 1.99 Å in the crystal). 0 is never the stable charge. Its own record has further notes.", "HSE06": 0.79, "DD-r²SCAN": 0.9, "HISS": 1.02, "r²SCAN": 0.56}, {"member": "(-1/-2)", "note": "It lies on site 3 of O's 4 kinds (2 Ga and 2 Zn at a mean 2.03 Å in the crystal). Its own record has further notes.", "HSE06": 1.15, "DD-r²SCAN": 1.28, "HISS": 1.36, "r²SCAN": 0.91}], "agreement": {"margin": 0.03, "all methods": {"on_each_member's_sign": {"disagree": 0}, "on_each_pair's_order": {"disagree": 0}}, "DD-r²SCAN against HSE06": {"on_each_member's_sign": {"disagree": 0}, "on_each_pair's_order": {"disagree": 0}, "mean_absolute_difference_as_percent_of_the_mean_size": 12.4, "mean_absolute_difference_in_changes_between_members_as_percent_of_their_mean_size": 5.6}, "HISS against HSE06": {"on_each_member's_sign": {"disagree": 0}, "on_each_pair's_order": {"disagree": 0}, "mean_difference": 0.22, "mean_absolute_difference_as_percent_of_the_mean_size": 22.7, "mean_absolute_difference_in_changes_between_members_as_percent_of_their_mean_size": 5.6}, "r²SCAN against HSE06": {"on_each_member's_sign": {"disagree": 0}, "on_each_pair's_order": {"disagree": 0}, "mean_difference": -0.235, "mean_absolute_difference_as_percent_of_the_mean_size": 24.2, "mean_absolute_difference_in_changes_between_members_as_percent_of_their_mean_size": 2.8}}}, {"quantity": "the classical barrier to capturing an electron, in eV, where the level is in the gap and the curves give one under 2.5", "methods_and_checks": ["DFT, in supercells of 120 to 224 sites, with the screened hybrid HSE06, r²SCAN with 1/ε∞ of exact exchange (DD-r²SCAN), the middle-range hybrid HISS and plain r²SCAN. Each has its own band edges and its own curves, along the line between the two charges' minima. A small v is a vacancy. These missed their lab check: half of 16 in HSE06 were 0.12 to 2.3 eV where the measured activation energy is under 0.09, so a high one doesn't show that the real capture is slow."], "members": [{"member": "(0/-1)", "note": "It lies on site 1 of O's 4 kinds (2 Ga and 2 Zn at a mean 1.99 Å in the crystal). 0 is never the stable charge. Its own record has further notes."}, {"member": "(-1/-2)", "note": "It lies on site 3 of O's 4 kinds (2 Ga and 2 Zn at a mean 2.03 Å in the crystal). Its own record has further notes.", "DD-r²SCAN": 0.08}]}, {"quantity": "the classical barrier to capturing a hole, in eV, where the level is in the gap and the curves give one under 2.5", "methods_and_checks": ["DFT, in supercells of 120 to 224 sites, with the screened hybrid HSE06, r²SCAN with 1/ε∞ of exact exchange (DD-r²SCAN), the middle-range hybrid HISS and plain r²SCAN. Each has its own band edges and its own curves, along the line between the two charges' minima. A small v is a vacancy. These missed their lab check: half of 16 in HSE06 were 0.12 to 2.3 eV where the measured activation energy is under 0.09, so a high one doesn't show that the real capture is slow."], "members": [{"member": "(0/-1)", "note": "It lies on site 1 of O's 4 kinds (2 Ga and 2 Zn at a mean 1.99 Å in the crystal). 0 is never the stable charge. Its own record has further notes. DD-r²SCAN's and r²SCAN's rest on an extended curve.", "r²SCAN": 0.01}, {"member": "(-1/-2)", "note": "It lies on site 3 of O's 4 kinds (2 Ga and 2 Zn at a mean 2.03 Å in the crystal). Its own record has further notes."}]}]}